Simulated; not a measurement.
{"material": "amorphous Si₀.₆Zr₀.₄O₂ on InAlAs₂", "family": "amorphous insulators on silicon, germanium and other cubic channels", "design": {"channel": "InAlAs2", "host": "Si", "guest": "Zr", "share": 0.4, "nitrogen": 0}, "what": "one periodic stack of amorphous Si₀.₆Zr₀.₄O₂ and InAlAs₂(001), with two interfaces", "formula": "Al24In24Zr20As40O112Si30", "method": "A stack is periodic, with two abrupt interfaces on InAlAs₂(001), and has no native oxide, interlayer, hydrogen or fixed charge. Both of the channel's faces end in Al and In. The insulator has just enough extra anions to take the electrons of the faces' cut bonds. The channel is an unstrained, ordered cell of eight atoms, and not a random alloy. The insulator was melted and quenched between the faces by the learned potential PET-MAD, with every mass set to 25 u, under restraints that keep the channel whole, its back bonds free of anions, the anions apart and the film unpolarised. Then r²SCAN relaxed it for up to about eight steps at one k-point, with the channel's inner planes held, and lined up the two sides by the potentials at their atoms. The insulator's edges are medians over 6 cells of the glass alone, which PET-MAD quenched and r²SCAN relaxed. They are from PBE0 with 1/ε∞ of exact exchange, in one snapshot of PET-MAD's zero-point and 300 K vibrations. The channel's edges are HSE06's at r²SCAN's lattice, with the valence edge raised as spin–orbit coupling raises r²SCAN's. The code is our DFT code, but for the channel's lattice and spin–orbit shift and the glass's ε∞, which are VASP's.", "check_against_measurements": {"summary": "This method failed its check, against internal photoemission from one group on 12 channels and photoemission from seven groups on silicon. Between channels, a change in the insulator's conduction edge over the channel's valence edge was 0.68 eV off (root mean square), where 0.5 was allowed and predicting no change gives 0.70. A change of insulator was 0.69 eV off for electrons, against 0.64, and 0.87 for holes, against 0.92. Without silica, both were about twice as far off as predicting no change. Against internal photoemission, the conduction edges of insulators other than silica lay 0.5 eV too low on silicon, on average, and 0.5 eV too high on germanium. Barriers for holes were 0.7 eV too high on average, and Al₂O₃'s and HfO₂'s on silicon 0.9 to 2.3 eV too high. Nine of the alloy channels weren't compared, SiGe among them. The channel's gap, which the barrier for electrons subtracts, is unchecked, as are the density, the permittivity and the bonds.", "properties": {}}, "caveats": ["The potential feels no long-range field, and it sets where the ions near the interface end up, and so the interface's dipole. Melting eight pairs again in r²SCAN moved their mean barriers by up to 0.7 eV, and the standard errors leave that out.", "A stack has a gap if r²SCAN gives it over 0.3 eV at its one k-point. The others are averaged in, and the mean is unsound if they are the majority.", "By our own rule, a cell is partly crystallised if its cations' strongest Bragg peak is over half a perfect crystal's. Glassy ones have 0.15 to 0.4 of it, and some lie between.", "The hybrid's gaps of these glasses can miss those of real films by about 2 eV either way. Silica's is 9.9 eV against a measured 8.9 (Afanas'ev and Stesmans, 2000)."], "this_stack": {"electron_barrier_ev": 2.741, "hole_barrier_ev": 3.645, "r2scan_gap_at_one_k_point_ev": 1.483}, "mean_of_all_stacks": {"electron_barrier_ev": 2.456, "hole_barrier_ev": 3.929, "percent_with_a_gap": 100.0}, "partly_crystallised": false, "strongest_bragg_peak_of_the_cations": 0.183, "mean_atom_of_the_channel_faces": {"bonds_to_insulator_anions": 2.062, "bonds_to_insulator_cations": 0.125, "bonds_along_the_face": 0.0, "share_with_under_four_bonds": 0.062}, "largest_force_left_ev_angstrom": 0.084, "quench_ps": 13.8, "structure_from_learned_potential": {"lattice_angstrom": [[11.771, 0.0, 0.0], [0.0, 11.771, 0.0], [0.0, 0.0, 33.104]], "sites_fractional": [["Al", 0.0002, 0.0293, 0.45], ["In", 0.2926, 0.2752, 0.4374], ["Al", 0.96, 0.4718, 0.4433], ["In", 0.2707, 0.7892, 0.4354], ["Al", 0.512, 0.9758, 0.4635], ["In", 0.7223, 0.2681, 0.4353], ["Al", 0.4749, 0.5191, 0.4668], ["In", 0.7276, 0.7248, 0.4517], ["As", 0.1129, 0.3735, 0.4035], ["As", 0.3999, 0.1172, 0.398], ["As", 0.1041, 0.8922, 0.401], ["As", 0.389, 0.6246, 0.4059], ["As", 0.586, 0.3881, 0.3933], ["As", 0.8746, 0.1305, 0.4023], ["As", 0.6099, 0.8698, 0.4064], ["As", 0.885, 0.6308, 0.4015], ["Al", 0.9988, 0.2489, 0.3568], ["In", 0.2521, 0.008, 0.3558], ["Al", 0.0003, 0.753, 0.3568], ["In", 0.2483, 0.502, 0.3577], ["Al", 0.4972, 0.2458, 0.3531], ["In", 0.746, 0.9958, 0.3582], ["Al", 0.5017, 0.7479, 0.3575], ["In", 0.7484, 0.4983, 0.3569], ["As", 0.1142, 0.125, 0.3111], ["As", 0.3858, 0.375, 0.3111], ["As", 0.1142, 0.625, 0.3111], ["As", 0.3858, 0.875, 0.3111], ["As", 0.6142, 0.125, 0.3111], ["As", 0.8858, 0.375, 0.3111], ["As", 0.6142, 0.625, 0.3111], ["As", 0.8858, 0.875, 0.3111], ["Al", 0.0, 0.0, 0.2667], ["In", 0.25, 0.25, 0.2667], ["Al", 0.0, 0.5, 0.2667], ["In", 0.25, 0.75, 0.2667], ["Al", 0.5, 0.0, 0.2667], ["In", 0.75, 0.25, 0.2667], ["Al", 0.5, 0.5, 0.2667], ["In", 0.75, 0.75, 0.2667], ["As", 0.1142, 0.375, 0.2222], ["As", 0.3858, 0.125, 0.2222], ["As", 0.1142, 0.875, 0.2222], ["As", 0.3858, 0.625, 0.2222], ["As", 0.6142, 0.375, 0.2222], ["As", 0.8858, 0.125, 0.2222], ["As", 0.6142, 0.875, 0.2222], ["As", 0.8858, 0.625, 0.2222], ["Al", 0.0, 0.25, 0.1778], ["In", 0.25, 0.0, 0.1778], ["Al", 0.0, 0.75, 0.1778], ["In", 0.25, 0.5, 0.1778], ["Al", 0.5, 0.25, 0.1778], ["In", 0.75, 0.0, 0.1778], ["Al", 0.5, 0.75, 0.1778], ["In", 0.75, 0.5, 0.1778], ["As", 0.1142, 0.125, 0.1333], ["As", 0.3858, 0.375, 0.1333], ["As", 0.1142, 0.625, 0.1333], ["As", 0.3858, 0.875, 0.1333], ["As", 0.6142, 0.125, 0.1333], ["As", 0.8858, 0.375, 0.1333], ["As", 0.6142, 0.625, 0.1333], ["As", 0.8858, 0.875, 0.1333], ["Al", 0.0023, 0.9999, 0.0872], ["In", 0.2467, 0.2508, 0.0905], ["Al", 0.9963, 0.5033, 0.0873], ["In", 0.2486, 0.7464, 0.0887], ["Al", 0.5108, 0.9911, 0.093], ["In", 0.7532, 0.2529, 0.0859], ["Al", 0.5044, 0.4956, 0.0918], ["In", 0.7535, 0.7499, 0.0896], ["As", 0.1118, 0.3714, 0.0444], ["As", 0.3934, 0.1173, 0.0556], ["As", 0.1125, 0.8664, 0.0418], ["As", 0.3916, 0.6152, 0.0494], ["As", 0.6023, 0.376, 0.0426], ["As", 0.9014, 0.1327, 0.0414], ["As", 0.6208, 0.8766, 0.0456], ["As", 0.8782, 0.6288, 0.0411], ["Al", 0.0433, 0.2327, 0.9926], ["In", 0.2852, 0.9733, 0.0123], ["Al", 0.9817, 0.7603, 0.9926], ["In", 0.2825, 0.4608, 0.0071], ["Al", 0.4891, 0.2267, 0.0041], ["In", 0.7375, 0.0258, 0.0041], ["Al", 0.4936, 0.7475, 0.0056], ["In", 0.6999, 0.5433, 0.0036], ["O", 0.3316, 0.3455, 0.74], ["O", 0.4112, 0.4025, 0.8472], ["O", 0.4663, 0.5578, 0.5977], ["Zr", 0.5018, 0.2473, 0.5032], ["O", 0.9782, 0.0159, 0.5829], ["O", 0.2718, 0.8878, 0.9014], ["O", 0.4152, 0.4867, 0.672], ["Si", 0.2996, 0.9055, 0.5148], ["O", 0.8684, 0.392, 0.617], ["Zr", 0.971, 0.2754, 0.7992], ["O", 0.039, 0.4566, 0.5692], ["O", 0.139, 0.3397, 0.5118], ["O", 0.558, 0.7388, 0.7008], ["O", 0.7369, 0.8339, 0.82], ["Zr", 0.3879, 0.8906, 0.8163], ["Si", 0.9001, 0.9605, 0.934], ["O", 0.4818, 0.8526, 0.7688], ["O", 0.0727, 0.038, 0.8309], ["Si", 0.0943, 0.379, 0.6701], ["O", 0.892, 0.9326, 0.7666], ["O", 0.3655, 0.2693, 0.9761], ["Si", 0.4334, 0.358, 0.8952], ["O", 0.5997, 0.97, 0.9308], ["Si", 0.7362, 0.1445, 0.8283], ["Zr", 0.7368, 0.4894, 0.4984], ["O", 0.0502, 0.3131, 0.8687], ["O", 0.2247, 0.1552, 0.9082], ["O", 0.7188, 0.0427, 0.796], ["Zr", 0.4394, 0.9202, 0.9277], ["O", 0.4457, 0.2268, 0.7904], ["O", 0.1799, 0.5638, 0.5194], ["O", 0.578, 0.662, 0.9749], ["O", 0.4905, 0.4595, 0.9206], ["O", 0.9823, 0.4991, 0.4944], ["Si", 0.0837, 0.9016, 0.6766], ["O", 0.3782, 0.1907, 0.6285], ["O", 0.2378, 0.6441, 0.6678], ["O", 0.8267, 0.8348, 0.5615], ["Zr", 0.7537, 0.6921, 0.5749], ["Zr", 0.679, 0.8992, 0.8764], ["O", 0.2507, 0.5724, 0.9637], ["O", 0.8373, 0.5912, 0.8074], ["Si", 0.1794, 0.6925, 0.5356], ["Zr", 0.1583, 0.0219, 0.8804], ["O", 0.0297, 0.1464, 0.7618], ["O", 0.9064, 0.8761, 0.9742], ["O", 0.8893, 0.1775, 0.6313], ["O", 0.33, 0.1918, 0.4959], ["Zr", 0.168, 0.0128, 0.7809], ["Zr", 0.9677, 0.8935, 0.5396], ["O", 0.5975, 0.1292, 0.6266], ["O", 0.2193, 0.5376, 0.839], ["O", 0.4078, 0.854, 0.9852], ["Si", 0.7557, 0.2535, 0.7261], ["O", 0.0056, 0.4407, 0.7991], ["Zr", 0.2863, 0.7606, 0.6307], ["O", 0.0473, 0.6639, 0.8057], ["O", 0.2229, 0.2816, 0.8068], ["O", 0.6004, 0.9224, 0.6588], ["Zr", 0.9392, 0.0463, 0.7266], ["O", 0.3261, 0.7441, 0.8439], ["O", 0.976, 0.9926, 0.663], ["Zr", 0.5677, 0.6061, 0.9122], ["Zr", 0.6914, 0.6466, 0.826], ["O", 0.5616, 0.7315, 0.5568], ["O", 0.7793, 0.994, 0.6226], ["O", 0.9346, 0.9431, 0.4852], ["Si", 0.0056, 0.3776, 0.9094], ["O", 0.1724, 0.1616, 0.9847], ["Zr", 0.3185, 0.5018, 0.7206], ["Si", 0.9608, 0.5684, 0.7873], ["Si", 0.5323, 0.8667, 0.5465], ["O", 0.1962, 0.9845, 0.5281], ["O", 0.7622, 0.3154, 0.6821], ["O", 0.085, 0.1287, 0.4725], ["O", 0.5559, 0.4286, 0.7903], ["O", 0.1777, 0.2894, 0.65], ["O", 0.8434, 0.3, 0.7604], ["O", 0.0569, 0.7505, 0.5397], ["O", 0.6909, 0.8698, 0.7436], ["O", 0.0426, 0.4971, 0.6458], ["O", 0.027, 0.9954, 0.9197], ["Si", 0.4357, 0.4484, 0.6256], ["O", 0.2747, 0.1217, 0.7558], ["Si", 0.2789, 0.1749, 0.9527], ["O", 0.8862, 0.6064, 0.5978], ["O", 0.7153, 0.5236, 0.9424], ["O", 0.2329, 0.8495, 0.7858], ["O", 0.3003, 0.3506, 0.9064], ["O", 0.0417, 0.6609, 0.9614], ["O", 0.6221, 0.5594, 0.4633], ["Si", 0.4609, 0.5021, 0.8151], ["O", 0.9797, 0.313, 0.6824], ["O", 0.8279, 0.4087, 0.4531], ["O", 0.1538, 0.4472, 0.706], ["Si", 0.3, 0.7516, 0.8918], ["O", 0.7952, 0.1237, 0.7162], ["O", 0.5574, 0.1138, 0.4747], ["O", 0.0288, 0.7772, 0.6811], ["O", 0.8917, 0.4472, 0.9], ["O", 0.8324, 0.8939, 0.8991], ["O", 0.5748, 0.89, 0.5016], ["O", 0.7812, 0.659, 0.5084], ["O", 0.6528, 0.5375, 0.555], ["O", 0.1925, 0.8973, 0.6482], ["O", 0.3953, 0.8904, 0.5502], ["O", 0.6887, 0.5056, 0.8704], ["O", 0.4493, 0.5686, 0.5164], ["Si", 0.1413, 0.5976, 0.9368], ["O", 0.1863, 0.6849, 0.9022], ["O", 0.5152, 0.5984, 0.8444], ["Zr", 0.0791, 0.6224, 0.6973], ["Si", 0.0872, 0.4605, 0.5228], ["Zr", 0.21, 0.3844, 0.8554], ["Si", 0.6422, 0.9998, 0.6214], ["Si", 0.3169, 0.2433, 0.7722], ["O", 0.813, 0.0658, 0.948], ["O", 0.6972, 0.0819, 0.8703], ["Si", 0.583, 0.7827, 0.746], ["O", 0.6721, 0.7243, 0.6282], ["O", 0.7275, 0.3098, 0.9163], ["O", 0.3637, 0.9311, 0.4714], ["O", 0.647, 0.2455, 0.8211], ["O", 0.6263, 0.2632, 0.7422], ["Zr", 0.6489, 0.1657, 0.9222], ["O", 0.4201, 0.7329, 0.916], ["O", 0.245, 0.7018, 0.5777], ["Si", 0.762, 0.9177, 0.7811], ["O", 0.6064, 0.1574, 0.9827], ["O", 0.2519, 0.7743, 0.503], ["O", 0.2016, 0.2041, 0.5787], ["Si", 0.5047, 0.2199, 0.6102], ["O", 0.495, 0.9095, 0.8656], ["O", 0.5336, 0.3497, 0.6248], ["O", 0.9627, 0.5843, 0.7384], ["O", 0.3212, 0.3932, 0.6052], ["O", 0.6155, 0.6753, 0.7742], ["Si", 0.7572, 0.4405, 0.9056], ["O", 0.6614, 0.7292, 0.8836], ["O", 0.8615, 0.1935, 0.8342], ["Si", 0.5742, 0.7863, 0.6547], ["O", 0.6531, 0.3351, 0.4979], ["Si", 0.956, 0.4929, 0.605], ["O", 0.1014, 0.4788, 0.9149], ["Si", 0.8691, 0.2982, 0.6524], ["Si", 0.5243, 0.5938, 0.5552], ["Zr", 0.2123, 0.6686, 0.7998], ["O", 0.5956, 0.9446, 0.5796], ["Si", 0.9052, 0.0448, 0.622], ["O", 0.5009, 0.2186, 0.5616], ["Si", 0.2688, 0.2662, 0.6137], ["O", 0.1001, 0.958, 0.7216], ["O", 0.3552, 0.0555, 0.9572], ["Zr", 0.1806, 0.1703, 0.5196], ["O", 0.289, 0.0205, 0.8312], ["O", 0.9971, 0.302, 0.9499], ["Si", 0.5662, 0.2913, 0.7849], ["O", 0.449, 0.7789, 0.6349], ["O", 0.5033, 0.2398, 0.9027], ["O", 0.4239, 0.3784, 0.4685], ["O", 0.202, 0.6295, 0.7415], ["O", 0.3741, 0.5541, 0.781]]}, "structure_after_r2scan": {"lattice_angstrom": [[11.771, 0.0, 0.0], [0.0, 11.771, 0.0], [0.0, 0.0, 33.104]], "sites_fractional": [["Al", 0.0152, 0.0312, 0.4471], ["In", 0.2721, 0.2649, 0.44], ["Al", 0.9657, 0.4736, 0.4406], ["In", 0.2713, 0.784, 0.4337], ["Al", 0.5137, 0.9733, 0.4607], ["In", 0.7295, 0.2685, 0.4356], ["Al", 0.4789, 0.5067, 0.4635], ["In", 0.7252, 0.7206, 0.4492], ["As", 0.1108, 0.3712, 0.4002], ["As", 0.3947, 0.1188, 0.3991], ["As", 0.1058, 0.8867, 0.3998], ["As", 0.3898, 0.6213, 0.4048], ["As", 0.5901, 0.383, 0.3932], ["As", 0.8785, 0.1306, 0.4023], ["As", 0.611, 0.8672, 0.4044], ["As", 0.8832, 0.6303, 0.4004], ["Al", 0.998, 0.248, 0.3554], ["In", 0.2529, 0.0074, 0.3558], ["Al", 0.9989, 0.7507, 0.356], ["In", 0.2481, 0.5002, 0.3572], ["Al", 0.4948, 0.2435, 0.3536], ["In", 0.7469, 0.9968, 0.3582], ["Al", 0.5004, 0.7468, 0.3568], ["In", 0.7475, 0.4975, 0.3564], ["As", 0.1142, 0.125, 0.3111], ["As", 0.3858, 0.375, 0.3111], ["As", 0.1142, 0.625, 0.3111], ["As", 0.3858, 0.875, 0.3111], ["As", 0.6142, 0.125, 0.3111], ["As", 0.8858, 0.375, 0.3111], ["As", 0.6142, 0.625, 0.3111], ["As", 0.8858, 0.875, 0.3111], ["Al", 0.0, 0.0, 0.2667], ["In", 0.25, 0.25, 0.2667], ["Al", 0.0, 0.5, 0.2667], ["In", 0.25, 0.75, 0.2667], ["Al", 0.5, 0.0, 0.2667], ["In", 0.75, 0.25, 0.2667], ["Al", 0.5, 0.5, 0.2667], ["In", 0.75, 0.75, 0.2667], ["As", 0.1142, 0.375, 0.2222], ["As", 0.3858, 0.125, 0.2222], ["As", 0.1142, 0.875, 0.2222], ["As", 0.3858, 0.625, 0.2222], ["As", 0.6142, 0.375, 0.2222], ["As", 0.8858, 0.125, 0.2222], ["As", 0.6142, 0.875, 0.2222], ["As", 0.8858, 0.625, 0.2222], ["Al", 0.0, 0.25, 0.1778], ["In", 0.25, 0.0, 0.1778], ["Al", 0.0, 0.75, 0.1778], ["In", 0.25, 0.5, 0.1778], ["Al", 0.5, 0.25, 0.1778], ["In", 0.75, 0.0, 0.1778], ["Al", 0.5, 0.75, 0.1778], ["In", 0.75, 0.5, 0.1778], ["As", 0.1142, 0.125, 0.1333], ["As", 0.3858, 0.375, 0.1333], ["As", 0.1142, 0.625, 0.1333], ["As", 0.3858, 0.875, 0.1333], ["As", 0.6142, 0.125, 0.1333], ["As", 0.8858, 0.375, 0.1333], ["As", 0.6142, 0.625, 0.1333], ["As", 0.8858, 0.875, 0.1333], ["Al", 0.0011, 0.0007, 0.0864], ["In", 0.2475, 0.2502, 0.09], ["Al", 0.9945, 0.5031, 0.0872], ["In", 0.2451, 0.7523, 0.0898], ["Al", 0.509, 0.9929, 0.0916], ["In", 0.752, 0.2533, 0.0858], ["Al", 0.5048, 0.4947, 0.0914], ["In", 0.7537, 0.7498, 0.089], ["As", 0.1082, 0.3701, 0.0435], ["As", 0.3912, 0.1166, 0.0524], ["As", 0.1092, 0.8642, 0.0398], ["As", 0.3963, 0.6277, 0.0514], ["As", 0.5997, 0.374, 0.0408], ["As", 0.9018, 0.1362, 0.0397], ["As", 0.6223, 0.8787, 0.0439], ["As", 0.8788, 0.6282, 0.0393], ["Al", 0.0433, 0.2335, 0.9895], ["In", 0.283, 0.9692, 0.0098], ["Al", 0.9802, 0.758, 0.99], ["In", 0.2655, 0.4923, 0.0134], ["Al", 0.4882, 0.225, 0.0004], ["In", 0.7396, 0.0277, 0.0018], ["Al", 0.4984, 0.7489, 0.0039], ["In", 0.7008, 0.5406, 0.0019], ["O", 0.3288, 0.3422, 0.7359], ["O", 0.4143, 0.3994, 0.8424], ["O", 0.4685, 0.5531, 0.5951], ["Zr", 0.5007, 0.2409, 0.5005], ["O", 0.9907, 0.0108, 0.5804], ["O", 0.2715, 0.8803, 0.8964], ["O", 0.4207, 0.4813, 0.6698], ["Si", 0.3056, 0.8968, 0.513], ["O", 0.871, 0.3877, 0.6135], ["Zr", 0.9705, 0.271, 0.7968], ["O", 0.0334, 0.438, 0.5618], ["O", 0.1585, 0.332, 0.5076], ["O", 0.5607, 0.7373, 0.6976], ["O", 0.7322, 0.8366, 0.8173], ["Zr", 0.387, 0.8849, 0.814], ["Si", 0.9, 0.9582, 0.9313], ["O", 0.4759, 0.8466, 0.765], ["O", 0.0739, 0.0372, 0.8295], ["Si", 0.1, 0.3731, 0.6664], ["O", 0.8899, 0.9265, 0.7634], ["O", 0.3707, 0.2548, 0.9693], ["Si", 0.4367, 0.3567, 0.8908], ["O", 0.5966, 0.968, 0.9275], ["Si", 0.7346, 0.1444, 0.8252], ["Zr", 0.7324, 0.4876, 0.4973], ["O", 0.0491, 0.3128, 0.8647], ["O", 0.2233, 0.1591, 0.9039], ["O", 0.7219, 0.0467, 0.791], ["Zr", 0.4367, 0.9144, 0.9252], ["O", 0.4463, 0.2222, 0.7848], ["O", 0.2006, 0.5537, 0.5265], ["O", 0.5791, 0.6607, 0.9726], ["O", 0.4961, 0.4575, 0.9157], ["O", 0.0225, 0.5067, 0.4865], ["Si", 0.0897, 0.8995, 0.6747], ["O", 0.388, 0.1838, 0.6266], ["O", 0.247, 0.6379, 0.6668], ["O", 0.8378, 0.8288, 0.5577], ["Zr", 0.7624, 0.6885, 0.5725], ["Zr", 0.6781, 0.8971, 0.8752], ["O", 0.2484, 0.5745, 0.9615], ["O", 0.8329, 0.5882, 0.8012], ["Si", 0.1876, 0.6872, 0.5357], ["Zr", 0.1595, 0.0196, 0.8787], ["O", 0.0309, 0.1407, 0.7599], ["O", 0.9055, 0.8739, 0.9712], ["O", 0.8972, 0.1745, 0.6261], ["O", 0.3336, 0.1751, 0.4965], ["Zr", 0.1692, 0.0118, 0.7793], ["Zr", 0.9807, 0.888, 0.5371], ["O", 0.6086, 0.1258, 0.6227], ["O", 0.2135, 0.5285, 0.8337], ["O", 0.4085, 0.8498, 0.9822], ["Si", 0.7565, 0.2426, 0.7215], ["O", 0.9997, 0.4362, 0.7927], ["Zr", 0.2943, 0.7609, 0.632], ["O", 0.0433, 0.6598, 0.8013], ["O", 0.2238, 0.2757, 0.8033], ["O", 0.6104, 0.9195, 0.6554], ["Zr", 0.94, 0.0421, 0.7246], ["O", 0.3272, 0.7353, 0.8404], ["O", 0.983, 0.99, 0.6602], ["Zr", 0.57, 0.6054, 0.9107], ["Zr", 0.6914, 0.6465, 0.8232], ["O", 0.566, 0.7269, 0.5536], ["O", 0.7892, 0.9892, 0.6177], ["O", 0.9504, 0.9532, 0.4848], ["Si", 0.0056, 0.3755, 0.9062], ["O", 0.1699, 0.1594, 0.9811], ["Zr", 0.3204, 0.5003, 0.7176], ["Si", 0.9572, 0.5652, 0.7822], ["Si", 0.5388, 0.8626, 0.5438], ["O", 0.1972, 0.9719, 0.5254], ["O", 0.7658, 0.3072, 0.6779], ["O", 0.1098, 0.1299, 0.4657], ["O", 0.5544, 0.4251, 0.7837], ["O", 0.1854, 0.2805, 0.6492], ["O", 0.845, 0.2857, 0.7559], ["O", 0.0625, 0.74, 0.5333], ["O", 0.6856, 0.8726, 0.741], ["O", 0.0533, 0.488, 0.6391], ["O", 0.0275, 0.9933, 0.917], ["Si", 0.4411, 0.4433, 0.6235], ["O", 0.2733, 0.118, 0.7511], ["Si", 0.2767, 0.1687, 0.9493], ["O", 0.8971, 0.5996, 0.5924], ["O", 0.7178, 0.5225, 0.9401], ["O", 0.2302, 0.8461, 0.784], ["O", 0.3042, 0.355, 0.9025], ["O", 0.0387, 0.6613, 0.957], ["O", 0.6242, 0.5572, 0.4591], ["Si", 0.4634, 0.4988, 0.8105], ["O", 0.984, 0.3094, 0.6782], ["O", 0.8392, 0.4073, 0.4569], ["O", 0.1551, 0.4455, 0.702], ["Si", 0.3002, 0.744, 0.8881], ["O", 0.7954, 0.1134, 0.7099], ["O", 0.5632, 0.1105, 0.4716], ["O", 0.0374, 0.7729, 0.6749], ["O", 0.8927, 0.446, 0.896], ["O", 0.8338, 0.8919, 0.8957], ["O", 0.5781, 0.8859, 0.4984], ["O", 0.781, 0.6552, 0.5061], ["O", 0.6589, 0.5339, 0.5546], ["O", 0.2037, 0.9005, 0.6487], ["O", 0.4026, 0.8904, 0.5478], ["O", 0.6919, 0.5066, 0.8676], ["O", 0.4604, 0.5577, 0.5136], ["Si", 0.1393, 0.5953, 0.9338], ["O", 0.1864, 0.6763, 0.8975], ["O", 0.5194, 0.5947, 0.8394], ["Zr", 0.0811, 0.6174, 0.6935], ["Si", 0.106, 0.4534, 0.5196], ["Zr", 0.2118, 0.3774, 0.8526], ["Si", 0.6522, 0.996, 0.618], ["Si", 0.3165, 0.2392, 0.768], ["O", 0.8123, 0.0635, 0.9444], ["O", 0.6928, 0.0793, 0.8663], ["Si", 0.5817, 0.7811, 0.7433], ["O", 0.6801, 0.7216, 0.6255], ["O", 0.7273, 0.309, 0.9125], ["O", 0.3659, 0.9246, 0.4691], ["O", 0.6469, 0.2458, 0.8166], ["O", 0.6273, 0.2557, 0.7374], ["Zr", 0.6483, 0.1648, 0.9189], ["O", 0.4195, 0.7267, 0.9126], ["O", 0.2432, 0.7166, 0.5785], ["Si", 0.7594, 0.9182, 0.7783], ["O", 0.6065, 0.1565, 0.979], ["O", 0.263, 0.7637, 0.5021], ["O", 0.209, 0.1973, 0.578], ["Si", 0.5131, 0.2154, 0.6075], ["O", 0.4939, 0.9035, 0.8626], ["O", 0.5403, 0.346, 0.6214], ["O", 0.9616, 0.5828, 0.7331], ["O", 0.3269, 0.3858, 0.6035], ["O", 0.6175, 0.6739, 0.7707], ["Si", 0.7585, 0.4401, 0.903], ["O", 0.6608, 0.7276, 0.8809], ["O", 0.8597, 0.1931, 0.8321], ["Si", 0.5819, 0.784, 0.6518], ["O", 0.6484, 0.3353, 0.4949], ["Si", 0.9624, 0.483, 0.5997], ["O", 0.1018, 0.4752, 0.9125], ["Si", 0.8734, 0.293, 0.6486], ["Si", 0.5298, 0.5889, 0.5533], ["Zr", 0.2085, 0.6641, 0.797], ["O", 0.6053, 0.9398, 0.5762], ["Si", 0.9147, 0.0408, 0.6189], ["O", 0.5064, 0.2126, 0.5589], ["Si", 0.2774, 0.2586, 0.6132], ["O", 0.0987, 0.9514, 0.7204], ["O", 0.3419, 0.0423, 0.9518], ["Zr", 0.1858, 0.1577, 0.5201], ["O", 0.2904, 0.0186, 0.8277], ["O", 0.9955, 0.2985, 0.9461], ["Si", 0.5663, 0.2875, 0.7798], ["O", 0.4579, 0.7776, 0.6307], ["O", 0.5053, 0.2375, 0.8968], ["O", 0.4176, 0.3693, 0.4663], ["O", 0.1987, 0.6249, 0.7387], ["O", 0.3744, 0.5525, 0.7774]]}, "definitions": "The barrier for holes is the channel's valence edge less the insulator's, and that for electrons is the insulator's conduction edge less the channel's. By our own rule, the glass's valence edge passes over one filled level for every 20 anions, which in oxides usually puts it 0.2 to 0.7 eV under the highest, and with nitrogen can put it further. Its conduction edge passes over up to as many empty levels that are spread over fewer than ten atoms.", "run_times": ["r²SCAN and HSE06 on the channel's crystal in our DFT code (8 atoms): 322 s on 16 vCPUs (Intel Xeon).", "melt, quench and vibrations of the glass with PET-MAD, 6 runs (105 atoms): 914 to 1,838 s each on 4 vCPUs (AMD EPYC, Intel Xeon).", "r²SCAN relaxation of the glass in our DFT code, 6 runs (105 atoms): 167 to 313 s each on 16 vCPUs (AMD EPYC).", "levels of the glass in our DFT code, once with HSE06 and twice with dielectric-dependent PBE0, 6 runs (105 atoms): 193 to 270 s each on 16 vCPUs (AMD EPYC).", "melt and quench of the insulator on the channel with PET-MAD, 10 runs (250 atoms): 1,016 to 1,370 s each on 16 vCPUs (AMD EPYC).", "r²SCAN relaxation of the stack in our DFT code, 10 runs (250 atoms): 243 to 719 s each on 16 vCPUs (AMD EPYC, Intel Xeon)."]}